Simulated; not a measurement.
{"formula": "SrAg2Au3", "space_group": "P6/mmm", "property": "optical response and colour of a metal", "method": {"name": "r²SCAN", "program": "dft", "known_error": "In our tests on 21 metals, its reflectance near 633 nm missed the measured one by 4 percentage points in the median, but by 19 to 28 in copper, TiN and AuAl₂, and in an earlier test by 38 in VN."}, "notes": ["The spectrum is that of independent particles, without local fields or spin–orbit coupling. The free electrons' damping isn't calculated, but taken as 0.1 eV. The transitions between bands are smeared by 0.1 eV, and their lifetimes, which would smooth peaks and dips, are left out.", "A reflectance is a flat surface's at normal incidence, and the colour is that of its mirror reflection in daylight. They and ε are means over polarisations. The film is free-standing and has that mean ε, and the sunlight is AM1.5G. The sphere is far smaller than the wavelength, and a value for a range is a mean over photon energy. The dip is the lowest clear local minimum from 390 to 750 nm, and its place is only rough.", "r²SCAN puts the filled d bands of Ag and Au too high, so any transitions from them begin too low, in a true metal by some tenths of an eV.", "The lowest plasmon is taken as the first energy at which ε₁ rises through zero with an ε₂ under 2, or under 5 if that zero is sharp. The strongest peak of energy loss can lie far higher."], "structure": {"cell": {"a": 5.657, "c": 4.613}, "sites": [["Sr", "1a", 0, 0, 0], ["Ag", "2c", "1/3", "2/3", 0], ["Au", "3g", 0.5, 0, 0.5]], "relaxed_in": "r²SCAN", "starting_structure": "a calculated one from the Open Quantum Materials Database"}, "values": {"unscreened_plasma_energy_of_free_electrons_eV": 6.03, "least_unscreened_plasma_energy_over_polarisations_eV": 5.37, "polarisation_of_plasmon_and_onset": "along c", "lowest_plasmon_eV": 2.72, "interband_onset_eV": null, "width_of_clear_window_above_plasmon_eV": 0.0, "reflectance_percent": {"450 nm": 40, "550 nm": 74, "633 nm": 79, "650 nm": 80}, "permittivity_at_633_nm": {"ε1": -13, "ε2": 7.4}, "dip_in_reflectance": {"wavelength_nm": 430, "reflectance_percent": 37}, "interband_ε2": {"0.5 eV": 36, "0.75 eV": 24, "1 eV": 17, "1.25 eV": 16, "1.5 eV": 17, "2 eV": 6.5, "3 eV": 6.6, "5 eV": 4.0}, "plasmonic_quality_−ε1/ε2_at_633_nm": 1.7, "colour_CIELAB": {"L*": 88, "a*": -4, "b*": 27, "C*": 27}, "sunlight_absorbed_by_an_opaque_piece_percent": 27, "daylight_through_a_10_nm_film_percent": 51, "width_of_hyperbolic_range_eV": 0.0, "absorption_of_a_small_sphere_in_water_um2_per_um3": {"400 to 700 nm": 37, "700 to 1350 nm": 3.7}, "mean_interband_ε2_from_800_to_2500_nm": 20}, "ground_state": {"method": "r²SCAN", "program": "dft", "energy_above_hull_meV_per_atom": 44, "magnetic_order": "none"}, "notes_on_the_results": {"notes": ["The free electrons' plasma energy is 6.03 eV (5.4 across c and 7.2 along c). The plasmon is given for light polarised along c, where the crystal conducts best. With the transitions between bands, the lowest plasmon lies at 2.72 eV, where that polarisation's ε₁ rises through zero and ε₂, with the free electrons' part, is 3.2. With such a loss a zero counts only if its width is under a fifth of its energy, and this one's width is 0.46 eV. By axis, the lowest plasmons are: none under 8 eV (a zero at 4.16 eV is too damped) across c and 2.72 eV along c.", "Up to 8 eV, the mean ε₂ of the transitions between bands has a local peak of 6.6 at 3.0 eV. For light polarised along c, the ε₂ of the transitions between bands is already over 1 at 0.3 eV, the lowest energy that is looked at, so no onset is given. It is over 1 at the plasmon, so no clear window, in which it would stay under 1, opens there.", "At 633 nm, by axis, ε is −13 + 9.8i across c and −13 + 2.6i along c. Depending on the polarisation, it reflects 74% across c and 90% along c, a contrast of 16 points.", "Between 0.5 and 5 eV, a small sphere of it in water absorbs with its most prominent peak at 2.51 eV, where its cross-section for each volume is 76 μm² per μm³ and ε is −3.5 + 1.9i for the polarisation that absorbs most. The sphere's plasmon needs ε₁ near −3.5 and a small ε₂.", "From 4.85 eV to 5.56 eV, ε₁ is negative for one polarisation and positive for another, and that is the widest of several such stretches. But to count as hyperbolic it has to be larger in size than ε₂ in both, and no such range is 0.05 eV wide. Within that stretch it comes nearest at 5.12 eV, where ε is −0.32 + 4.3i across c and 0.29 + 3.6i along c."]}, "run_times": {"this_property": ["r²SCAN single point with independent-particle optics (6 atoms, 640 k-points, 96 bands, k·p interpolation between the k-points): 47 s on 4 vCPUs (AMD EPYC)."]}}